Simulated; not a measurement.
{"formula": "MgCdO2", "space_group": "Cm", "property": "point defect", "of": {"defect": "Mg vacancy", "site": ["Mg", "2a", 0, 0, 0]}, "method": {"name": "r²SCAN supercell at one k-point, searched from several starting structures in PBEsol, corrected for its size, and set against HSE06's band edges", "program": "VASP 6.6.1, with our DFT code for the band edges and the permittivity, and pydefect 0.10.1 for the correction", "known_error": "This sort of defect wasn't checked systematically, but donors' levels deeper than 0.1 eV were 0.4 eV from measured ones on average, and anion vacancies' 0.6 eV, and localised holes were up to 0.8 eV too deep; formation energies were 0.5 eV off for Schottky and Frenkel pairs, nearly all in halides, and a like calculation of neutral oxygen vacancies was 0.8 eV off."}, "notes": ["At a charge of 0 or above, the vacancy's holes can bond the anions around it in many ways. So further starting structures brought those anions together, or moved one towards the empty site. The most promising new structures, if any, were also relaxed in r²SCAN, and count where it finds them clearly lower. A still lower one isn't ruled out.", "The remaining notes are on the crystal's structure and ground state.", "The gap of an oxide of Zn, Cd, In or tetravalent Sn in r²SCAN is often half the real one."], "caution": "Some of these results are doubtful; see the notes after them.", "values": {"host_band_gap_eV": 2.42, "stable_charges": [2, -1, -2], "further_charges_may_be_stable": true, "transition_levels": [{"charges": "+2/-1", "above_valence_band_eV": null, "below_conduction_band_eV": null}, {"charges": "-1/-2", "above_valence_band_eV": 1.97, "below_conduction_band_eV": 0.46, "kind": "hole localised at the defect"}], "formation_energy_with_fermi_level_at_valence_band_top_eV": {"+4": 4.18, "+2": 3.46, "+1": 4.15, "0": 5.08, "-1": 5.44, "-2": 7.4}, "formation_energy_with_fermi_level_in_mid_gap_eV": 4.23, "growth_for_these_energies": {"favours_the_defect": "most", "chemical_potentials_from_elements_at_0_K_eV": {"Mg": -4.85}, "in_equilibrium_with": ["the phases into which the crystal would decompose, in its place", "O₂ gas at 1000 K and 1 bar", "solid MgO from the Materials Project"]}, "opposite_growth": {"chemical_potentials_from_elements_at_0_K_eV": {"Mg": -3.43}, "in_equilibrium_with": ["the phases into which the crystal would decompose, in its place", "elemental Cd", "solid CdO from the Materials Project", "solid MgO from the Materials Project"], "adds_to_formation_energy_eV": 1.41}, "unpaired_electrons": {"+2": 0, "-1": 1, "-2": 0}, "capture_of_a_carrier": {"charge_before": 2, "captures": "electron", "zero_phonon_line_eV": 1.74, "relaxation_energy_eV": 1.7, "mean_phonon_energy_meV": null, "huang_rhys_factor": null, "classical_barrier_to_nonradiative_capture_eV": null, "emission_peak_if_radiative_eV": null, "emission_width_at_300_K_eV": null}}, "structure": {"cell": {"a": 11.229, "b": 3.363, "c": 5.952, "beta": 99.67}, "sites": [["Mg", "2a", 0, 0, 0], ["Mg", "2a", 0.2581, 0, 0.7583], ["Cd", "2a", 0.5074, 0, 0.5137], ["Cd", "2a", 0.7488, 0, 0.2342], ["O", "2a", 0.0811, 0, 0.7308], ["O", "2a", 0.3088, 0, 0.4593], ["O", "2a", 0.549, 0, 0.1668], ["O", "2a", 0.8222, 0, 0.9148]], "relaxed_in": "r²SCAN", "starting_structure": "a calculated one from the Alexandria database"}, "ground_state": {"method": "r²SCAN", "program": "our DFT code", "energy_above_hull_meV_per_atom": 121, "magnetic_order": "none"}, "notes_on_the_results": {"notes": ["Charges from +4 to −2 were calculated, in a supercell of 72 atoms whose images lie 10.1 Å apart. There, at one mean-value k-point, away from Γ, VASP relaxed 55 defect structures with PBEsol, and then, with r²SCAN, the best at each charge that the defect held. A relaxation stops, often at its first step in the second functional, once it is predicted to gain under 4 meV more in the first or 8 meV in the second, and that gain is counted. One that runs out of steps may have up to 50 meV left. The size correction (after Kumagai and Oba) uses a static permittivity of 7.3 to 8.1 by axis. Of two sites it is on the one that is lowest at a charge of −2, by 0.14 eV in PBEsol. Its other charges were started only there, and on another site its levels may differ.", "Aligned by the mean electrostatic potential, HSE06's valence-band top lies 0.72 eV below r²SCAN's, and its conduction-band bottom 0.25 eV above r²SCAN's, whose gap is 1.45 eV with the supercell's settings. Unless it is said below, a deep level stays put while those edges move, so its depth changes by that edge's shift.", "The level (+2/−1) isn't settled, since if the localised hole comes out too deep, it comes out too near the valence band. The crossing (+2/−2) doesn't depend on that, and lies 0.98 eV above the valence-band top. At the level (−1/−2) the hole is localised on a single O (one with 1 Cd and 2 Mg neighbours). Its energy is taken from the orbital that it empties, in the distorted cell with that orbital filled, since r²SCAN would spread it out, and moves with the valence-band top from r²SCAN to HSE06.", "At a charge of −2, its 4 nearest O (at first 1.98 Å away) move about 0.3 Å outwards. At a charge of +2, one O atom nearby moves 2.0 Å, into the empty site, and then has 2 O at 1.45 to 1.53 Å. At a charge of −1 the defect has the localised hole. 82% of its orbital is on one O. The O's 2 bonds to Mg, of 1.90 Å, lengthen by 0.09 Å, and its bond to Cd, of 2.10 Å, lengthens by 0.09 Å.", "At a charge of 0 it or the atoms near it can rearrange, but the best such structure that was found misses being stable by 0.30 eV where it comes nearest: one O atom nearby moves 1.2 Å, and then has 1 O at 1.52 Å, while one other O atom moves 0.8 Å away from the site.", "These energies put the crystal 121 meV per atom above its competing phases of other formulas, so it is taken as level with them, which narrows the chemical potentials' range or fixes them.", "At a charge of +2 the defect can capture an electron from the conduction-band bottom, which frees 1.74 eV. The atoms then rearrange, by 10.2 amu^½ Å in mass-weighted distance, and give 1.70 eV to phonons, so the emission peaks at 0.04 eV. Of that relaxation, 0.23 eV is the correction for the cell's size, mostly for the ions' polarisation beyond it. The motion and its forces are only those within the cell. An atom moves by 1.5 Å or more, so that distance is too long if a like site lies nearer. By the forces that set off that motion, the phonons' mean energy is 13 meV, and so the Huang–Rhys factor is 128. That makes the band 0.35 eV wide at half its height in the cold, and 0.71 eV at 300 K. The two states' parabolas cross 0.00 eV up, which is the classical barrier to capture without light. Any error in HSE06's gap passes into these energies. This capture is at the level (+2/+1), 0.68 eV above the valence-band top and 1.74 eV below the conduction-band bottom. That isn't among the levels above, since the state at a charge of +1 misses being stable by 0.02 eV where it comes nearest. In that state, with one unpaired electron and 81% of the atoms' spin on three O, one O atom nearby moves 1.1 Å, and then has 1 O at 1.42 Å, while one other O atom moves 0.7 Å. One pair of parabolas doesn't describe so long a move, so the phonons' energy, the Huang–Rhys factor and the barrier can't be trusted. By these energies so much of what the capture frees goes to phonons that it would hardly give light, so its peak and width are only for information. In our tests in GaN, this method's emission peaks were 0.15 to 0.9 eV too low.", "These further numbers aren't settled. A state at a charge of +3 isn't counted, since this method can't put a further, loosely held hole on the same footing as the trapped first one. If it is counted, then by r²SCAN's own states, at +4, +3, +2, +1, 0, −1 and −2, without the trapped one, (+3/+2) lies 0.03 eV above the valence-band top.", "By this method a hole also traps itself in the perfect crystal, by perhaps 0.16 eV, so no more than the rest of its depth binds it to the defect.", "These numbers aren't settled, and are only for information. Counted from the valence-band top, the runs put the level (+2/−1) at 0.66 eV.", "O₂ is taken as no richer than at 1000 K and 1 bar, and all else is at 0 K. No growth is in equilibrium with so unstable a crystal. Its own atoms' chemical potentials are on average 0.12 eV higher than those that are used, and one element's may be many times that, which would shift the formation energies, but not the levels.", "The size correction reaches 3.2 eV, so the energy at a charge of +4 is less sure. Only the nearest neighbours are listed, so longer bonds may be left out. HSE06 often makes so wide a gap too narrow, by a few tenths of an eV or, in the widest, by over 2 eV, so levels may lie further from one edge or both than is given, and one just inside the true gap may be missed. The edges' error also passes into the formation energies of charged states, and of those with a shallow or localised carrier.", "The remaining notes are on the crystal's structure and ground state.", "Another structure of this formula, one from OQMD in space group R-3m, lies 62 meV per atom below the crystal."]}, "run_times": {"this_property": ["Our DFT code, r²SCAN single point (8 atoms, 80 k-points): 5 s on 4 vCPUs (AMD EPYC).", "Our DFT code, HSE06 single point (8 atoms, 128 k-points): 41 s on 16 vCPUs (AMD EPYC).", "Our DFT code, r²SCAN single point with band energies (8 atoms, 225 k-points, bands at 4 k-points): 7 s on 4 vCPUs (AMD EPYC).", "Our DFT code, r²SCAN DFPT Γ-point phonons, permittivity and Born charges with their ground state (8 atoms, 216 k-points, further k-points of its own for the field's response): 83 s on 16 vCPUs (AMD EPYC).", "pydefect, finite-size charge corrections, 65 runs: 2 to 3 s each on 4 vCPUs, summing to 2.4 min.", "Its runs, timed or not, include those on the perfect crystal, and any on an element, but not those behind its hull of competing phases."]}}